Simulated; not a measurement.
{"fragment": "N(CH3)3", "formula": "C3H9N", "face": "Al₃Sc(111)", "about": "Part of a network of reactions for the thermal atomic layer deposition of Al3Sc on itself. The slab was cut from the crystal at rev-vdW-DF2's lattice (a = 4.094 Å), and is 7.3 Å thick, with its lowest 50% of atoms held and Al and Sc outermost. In rev-vdW-DF2 it had the lowest surface energy of 9 endings of 5 low-index faces that aren't polar, each in its smallest cell, at chemical potentials midway between those of the film's equilibria with its two neighbouring solids. In rev-vdW-DF2's tests of this slab with Cl, CO and an adatom, a finer k-mesh than the energies' moved an energy of adsorption by up to 0.03 eV (2.3%), a wider cell (where the site was the same) by 0.04 eV (2.8%), and more held layers by 0.11 eV (7.6%), where the percentages are of those energies' mean size.", "method": "Plane-wave PAW DFT. rev-vdW-DF2 made the structures and vibrations, from starts that learned potentials proposed, and r²SCAN+rVV10, optB88-vdW and RPBE are single points on those structures. optB88-vdW is close kin to rev-vdW-DF2, so their agreement shows little, and RPBE has no dispersion, so it binds large fragments too weakly. A star marks what is adsorbed. Each fragment is alone in its cell on a clean face, where a film that grows is crowded and rough. Energies are electronic, with no zero-point energy unless they say so. The slab is Al48Sc16, with its lowest 32 atoms held, in a cell of 1.16 nm² by 25 Å, with a dipole correction. Its k-mesh is 2×2 shifted for structures and 3×3 shifted for energies, which are extrapolated from a Gaussian smearing of 0.2 eV. Each energy had a search for lower electronic states. rev-vdW-DF2's also tested for a magnet, and the other methods have spin only where it found one. Free molecules and solids were relaxed in rev-vdW-DF2 too, in cells and meshes of their own, and each method has one cutoff for them and the slab. Atoms count as bonded within 1.22 times the sum of their covalent radii plus 0.1 Å, and hollows of different stacking aren't told apart. Wavenumbers are with the slab held still, so by the reduced mass the stretch of a bond to one of its atoms is too low, by up to about half where that atom is much the lighter.", "search": "The learned potential PET-MAD relaxed 112 starts, which were made by docking it at random sites. It then tried 64 changes to the lowest. Another learned potential relaxed 144 more starts. DFT relaxed 5 of the proposed structures.", "known_errors": ["Against 9 binding energies of H, O and small molecules on Ru, Rh and Ir, derived from measurements, the mean absolute error was 0.33 eV (29% of the mean size) in rev-vdW-DF2, 0.49 (43%) in r²SCAN+rVV10, 0.33 (29%) in optB88-vdW and 0.29 (25%) in RPBE. In rev-vdW-DF2, all of them were too strong. RPBE's error is mostly that of NH₃ and two alkanes, which it binds too weakly or not at all. In rev-vdW-DF2, 7 differences between them of over 0.2 eV (0.61 on average) were 25% off, and 100% had the right sign. So rev-vdW-DF2 missed our pass mark (0.2 eV and 25%, with differences under 50% off and 85% right in sign). Trends between faces are barely tested. No measured case had a halogen, a precursor or a large ligand, or was on Mo or a compound.", "A random 75 early fragments were searched again, about three times as hard and from another seed. In rev-vdW-DF2 that found a state over 0.1 eV lower (3% of a mean formation energy) in 6 of them, by at most 0.8 eV. The larger ones among them had had about 50 to 65 starts on PET-MAD, where later ones have 112."], "adsorption_energy_eV": {"reaction": "N(CH3)3(g) → N(CH3)3*", "rev-vdW-DF2": -1.02, "r²SCAN+rVV10": -1.1, "optB88-vdW": -1.09, "RPBE": -0.22, "range": "0.88 eV, 103% of their mean size (0.08 eV without RPBE)", "signs": "agree"}, "formation_energy_eV": {"reaction": "3 CH4(g) + NH3(g) → N(CH3)3* + 3 H2(g)", "rev-vdW-DF2": 1.6, "r²SCAN+rVV10": 1.86, "optB88-vdW": 1.52, "RPBE": 2.94, "range": "1.42 eV, 72% of their mean size (0.34 eV without RPBE)", "signs": "agree"}, "desorption": {"about": "Whole, by detailed balance with an ideal gas, assuming that every collision sticks with no barrier, on 15 sites a nm². It may react sooner. The adsorbate's atoms vibrate harmonically on a rigid slab, with imaginary modes and those under 50 cm⁻¹ raised to that, which understates the entropy of what is loosely bound.", "°C": [200, 300, 400], "rev-vdW-DF2_zero_point_change_on_adsorbing_eV": 0.06, "free_energy_of_adsorption_at_10_Pa_eV": {"rev-vdW-DF2": [0.24, 0.49, 0.73], "r²SCAN+rVV10": [0.16, 0.41, 0.65], "optB88-vdW": [0.17, 0.42, 0.66]}, "log10_rate_constant_per_s": {"rev-vdW-DF2": [6.6, 8.3, 9.4], "r²SCAN+rVV10": [5.8, 7.6, 8.8], "optB88-vdW": [5.9, 7.7, 8.9], "range": [0.8, 0.7, 0.6]}, "unbound_at_this_structure_or_too_weakly_bound_for_a_rate_in": ["RPBE"]}, "in_rev-vdW-DF2": {"bonded": "N to 1 Sc", "bonds_to_the_slab_Å": {"N5–Sc(s)": [2.5]}, "own_bonds_Å": {"C1–N5": 1.48, "N5–C6": 1.48, "N5–C10": 1.48}, "bader_charge_e": -0.07, "bader_charges_e": {"C1": 0.29, "N5": -1.0, "C6": 0.29, "C10": 0.29}, "work_function_eV": {"clean": 4.43, "with_it": 3.68}, "d_band_centre_of_the_bonded_atoms_when_clean_eV": 1.95, "largest_move_of_a_slab_atom_Å": 0.29, "wavenumbers_cm-1": "46 58 66 139 179 183 278 327 330 417 420 472 808 983 983 1027 1079 1079 1191 1222 1222 1383 1383 1420 1423 1424 1424 1444 1445 1453 2874 2875 2882 2982 2983 2986 3023 3024 3026", "poses_and_their_eV_above_it_on_the_structures_mesh": [["N to 1 Sc", 0.0], ["N to 1 Al", 0.25]], "structure_Å": "C1 0.00 0.00 3.12; H2 0.45 0.94 2.77; H3 0.00 -0.01 4.23; H4 -1.04 -0.05 2.76; N5 0.77 -1.15 2.60; C6 2.15 -1.05 3.13; H7 2.62 -0.13 2.77; H8 2.75 -1.91 2.78; H9 2.13 -1.05 4.24; C10 0.17 -2.39 3.13; H11 0.18 -2.37 4.24; H12 -0.87 -2.48 2.78; H13 0.73 -3.26 2.78; Sc(s) 0.78 -1.15 0.09"}, "run_times": ["a search for a fragment's poses with the learned potential PET-MAD (77 atoms): 401 s on 16 vCPUs (AMD EPYC).", "relaxations with a learned potential, and not DFT (77 atoms): 19 s on one shared H100.", "rev-vdW-DF2 relaxation of a slab, 6 runs (64 to 77 atoms): 17 to 217 s each on 16 vCPUs (AMD EPYC).", "rev-vdW-DF2 single point on a slab, with a search for lower electronic states, 3 runs (64 to 77 atoms): 14 to 250 s each on 16 vCPUs (AMD EPYC).", "r²SCAN+rVV10 single point on a slab, with a search for lower electronic states, 2 runs (64 to 77 atoms): 59 to 115 s each on 16 vCPUs (AMD EPYC).", "optB88-vdW single point on a slab, with a search for lower electronic states, 2 runs (64 to 77 atoms): 23 to 40 s each on 16 vCPUs (AMD EPYC).", "RPBE single point on a slab, with a search for lower electronic states, 2 runs (64 to 77 atoms): 12 to 28 s each on 16 vCPUs (AMD EPYC).", "rev-vdW-DF2 force constants of an adsorbate by finite differences in the DFT code, 3 runs (77 atoms): 228 to 431 s each on 16 vCPUs (AMD EPYC)."]}